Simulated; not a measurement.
{"formula": "Li2FeSnO4", "space_group": "C2/c", "property": "magnetic ground state among collinear orders", "method": {"name": "r²SCAN+U (U = 2.5 eV on Fe)", "program": "dft", "known_error": "On oxides and halides with a U in our tests, it told rightly whether a magnet has a net moment or is an antiferromagnet in 158 of 184, missed measured ordered moments by 0.3 μB on average, and gave an order to 10 of 11 that really have none. Its competing phases and elements may have used any of our builds. Put on one zero, their energies agreed within 0.13 meV per atom in nine of ten, but about one magnetic run in fifty ended in another state."}, "notes": ["The moments are spins alone, and a site's is that within a sphere whose radius is about 0.4 of its atom's shortest bond.", "The values with spin–orbit coupling rest on a further run, with no atom moved and the spins started along c. All the others leave it out.", "In our tests on oxides, the gap in r²SCAN with a U missed measured ones by 0.5 eV on average, and was about as often too wide as too narrow."], "caution": "Some of these results are doubtful; see the notes after them.", "values": {"magnetic_order": "antiferromagnetic", "kind_of_order_is_decided_in_this_method": true, "net_moment_μB_per_formula_unit": 0.0, "site_moments_μB": {"Fe": [3.42, -3.42]}, "with_spin_orbit": {"sizes_of_spin_moments_μB": {"Fe": 3.42}}, "without_it_on_the_same_k_points": {"sizes_of_spin_moments_μB": {"Fe": 3.42}}, "list_of_orders": [{"order": "the ground state's order (spins opposed in all of the Fe–Fe pairs at 3.04 Å, none at 5.36 Å and 2/3 at 6.08 Å)", "energy_meV_per_magnetic_atom": -2.7}, {"order": "spins opposed in half of the Fe–Fe pairs at 3.04 Å, half at 5.36 Å and all at 6.08 Å", "energy_meV_per_magnetic_atom": -2.4}, {"order": "spins opposed in none of the Fe–Fe pairs at 3.04 Å, all at 5.36 Å and 2/3 at 6.08 Å", "energy_meV_per_magnetic_atom": -1.8}, {"order": "spins opposed in half of the Fe–Fe pairs at 3.04 Å, half at 5.36 Å and 1/3 at 6.08 Å", "energy_meV_per_magnetic_atom": -1.8}, {"order": "parallel spins", "energy_meV_per_magnetic_atom": 0}]}, "structure": {"cell": {"a": 8.416, "b": 8.789, "c": 6.056, "beta": 133.19}, "sites": [["Li", "4a", 0, 0, 0], ["Li", "4c", 0.25, 0.25, 0], ["Fe", "4b", 0, 0.5, 0], ["Sn", "4d", 0.25, 0.25, 0.5], ["O", "8f", 0.0116, 0.2478, 0.0239], ["O", "8f", 0.2428, 0.4825, 0.498]], "relaxed_in": "r²SCAN+U (U = 2.5 eV on Fe)", "starting_structure": "a calculated one from the Materials Project"}, "ground_state": {"method": "r²SCAN+U", "program": "dft", "energy_above_hull_meV_per_atom": 35}, "notes_on_the_results": {"notes": ["By their coarse meshes of k-points, the list's energies can be several meV off.", "The lowest calculated mixture of competing phases rests on the fitted energy of Fe, with which that metal's compounds are usually off by 0.1 eV for each of its atoms, and seldom by over 0.3. Alloys and other metal-rich compounds of Fe are left out in r²SCAN+U, and one of them might lower the mixture.", "Spins are opposed in all of the Fe–Fe pairs at 3.03 Å. The spins form alternating (1 0 −1) layers, 3.0 Å apart.", "This is the lowest state found from nine collinear starts. The list's distances and energies, per Fe, are from rougher runs with fewer k-points, on the structure relaxed from parallel spins. With the two compared states relaxed and with the full k-points, this state lies 3.0 meV per Fe below parallel spins. The list leaves out further states, from −1.6 up.", "The electrons with a U may settle in several states, and this is the lowest that a search found in this cell."]}}